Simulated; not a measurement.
{"material": "amorphous Zr₀.₉Mg₀.₁O₁.₉ on 4H-SiC", "family": "amorphous insulators on GaN and silicon carbide", "design": {"channel": "4H-SiC", "host": "Zr", "guest": "Mg", "share": 0.1, "nitrogen": 0}, "what": "one periodic stack of amorphous Zr₀.₉Mg₀.₁O₁.₉ and 4H-SiC(0001), with two interfaces", "formula": "Mg3Zr29C120H24O73Si120", "method": "Quenched from the melt with the learned potential PET-MAD, and partly relaxed in r²SCAN with the channel's inner planes held. The barriers use this stack's line-up, HSE06 edges for the channel, and dielectric-dependent PBE0 edges for the vibrating glass. The channel is two mirrored halves, whose backs are capped with hydrogen and face each other across a gap.", "check_against_measurements": {"summary": "Barriers for holes were compared with 18 photoemission values from three groups, mostly of simple oxides on GaN. A change of insulator within one group's values was 0.63 eV off, against 1.03 eV for predicting no change, but among the metal oxides alone it was hardly better than predicting no change. Barriers for electrons failed the same check (1.6 eV off, no better than no change), and oxynitrides, the interface's own dipole and the other properties are unchecked.", "properties": {"barrier for holes": {"bar": "missed, with an error in a change of 0.63 eV, where 0.5 was allowed and predicting no change gives 1.03", "least_change_taken_as_resolved": "0.65 eV"}}, "failed": {"barrier for electrons": "an error in a change of 1.63 eV, against a bar of 0.50 and 1.60 for predicting no change"}}, "known_limit": "Against 12 measured cases on GaN and SiC, ten of this method's conduction edges were within about 0.8 eV, as often high as low. MgO's was about 3 eV too low, and that of an oxide of Al and Ti 1.5 eV too high. So a change in the barrier for electrons between insulators was no better than predicting none.", "caveats": ["By our own rule, a cell is partly crystallised if its cations' strongest Bragg peak is over half a perfect crystal's. Glassy ones have 0.15 to 0.4 of it, and some lie between.", "The hybrid's gaps of these glasses can miss those of real films by about 2 eV either way. Silica's is 9.9 eV against a measured 8.9 (Afanas'ev and Stesmans, 2000), and MgO's barriers on GaN are 2.3 eV for holes and 0.1 for electrons, against a measured 1.2 and 2.8 (Supardan and colleagues, 2019)."], "quench_ps": 13.8, "partly_crystallised": false, "strongest_bragg_peak_of_the_cations": 0.288, "barriers_ev": {"electrons": -0.002, "holes": 2.385}, "r2scan_gap_at_one_k_point_ev": 2.466, "largest_force_left_ev_angstrom": 0.19, "structure_from_learned_potential": {"lattice_angstrom": [[9.228, 5.328, 0.0], [-9.228, 5.328, 0.0], [0.0, 0.0, 43.905]], "sites_fractional": [["Si", 0.0059, 0.5033, 0.6244], ["Si", 0.1737, 0.8378, 0.6235], ["Si", 0.0073, 0.0014, 0.624], ["Si", 0.1679, 0.3344, 0.6238], ["Si", 0.3377, 0.6666, 0.6261], ["Si", 0.3375, 0.1709, 0.6242], ["Si", 0.5051, 0.5041, 0.6256], ["Si", 0.6697, 0.8364, 0.6238], ["Si", 0.506, 0.0073, 0.6264], ["Si", 0.6695, 0.3365, 0.6246], ["Si", 0.8414, 0.671, 0.6253], ["Si", 0.8387, 0.1716, 0.6222], ["C", 0.1731, 0.6694, 0.6104], ["C", 0.3399, 0.0053, 0.6104], ["C", 0.1707, 0.1696, 0.6097], ["C", 0.3371, 0.5016, 0.6106], ["C", 0.5017, 0.8367, 0.6114], ["C", 0.5036, 0.3377, 0.6104], ["C", 0.6719, 0.6698, 0.6109], ["C", 0.8378, 0.0014, 0.61], ["C", 0.6695, 0.1699, 0.6098], ["C", 0.8373, 0.5023, 0.6109], ["C", 0.005, 0.8351, 0.6093], ["C", 0.0047, 0.3375, 0.6091], ["Si", 0.168, 0.667, 0.5672], ["Si", 0.3348, 0.001, 0.5672], ["Si", 0.1674, 0.1672, 0.5668], ["Si", 0.334, 0.5003, 0.5673], ["Si", 0.4996, 0.8339, 0.5676], ["Si", 0.5004, 0.3342, 0.5672], ["Si", 0.6676, 0.667, 0.5673], ["Si", 0.834, 0.9997, 0.5669], ["Si", 0.6664, 0.167, 0.567], ["Si", 0.834, 0.5004, 0.5674], ["Si", 0.0005, 0.8334, 0.5668], ["Si", 0.0009, 0.3344, 0.5665], ["C", 0.1667, 0.5, 0.5526], ["C", 0.3333, 0.8333, 0.5526], ["C", 0.1667, 1.0, 0.5526], ["C", 0.3333, 0.3333, 0.5526], ["C", 0.5, 0.6667, 0.5526], ["C", 0.5, 0.1667, 0.5526], ["C", 0.6667, 0.5, 0.5526], ["C", 0.8333, 0.8333, 0.5526], ["C", 0.6667, 1.0, 0.5526], ["C", 0.8333, 0.3333, 0.5526], ["C", 0.0, 0.6667, 0.5526], ["C", 0.0, 0.1667, 0.5526], ["Si", 0.1667, 0.5, 0.5095], ["Si", 0.3333, 0.8333, 0.5095], ["Si", 0.1667, 1.0, 0.5095], ["Si", 0.3333, 0.3333, 0.5095], ["Si", 0.5, 0.6667, 0.5095], ["Si", 0.5, 0.1667, 0.5095], ["Si", 0.6667, 0.5, 0.5095], ["Si", 0.8333, 0.8333, 0.5095], ["Si", 0.6667, 1.0, 0.5095], ["Si", 0.8333, 0.3333, 0.5095], ["Si", 0.0, 0.6667, 0.5095], ["Si", 0.0, 0.1667, 0.5095], ["C", 0.1667, 0.6667, 0.4951], ["C", 0.3333, 0.0, 0.4951], ["C", 0.1667, 0.1667, 0.4951], ["C", 0.3333, 0.5, 0.4951], ["C", 0.5, 0.8333, 0.4951], ["C", 0.5, 0.3333, 0.4951], ["C", 0.6667, 0.6667, 0.4951], ["C", 0.8333, 0.0, 0.4951], ["C", 0.6667, 0.1667, 0.4951], ["C", 0.8333, 0.5, 0.4951], ["C", 0.0, 0.8333, 0.4951], ["C", 0.0, 0.3333, 0.4951], ["Si", 0.1667, 0.6667, 0.4521], ["Si", 0.3333, 0.0, 0.4521], ["Si", 0.1667, 0.1667, 0.4521], ["Si", 0.3333, 0.5, 0.4521], ["Si", 0.5, 0.8333, 0.4521], ["Si", 0.5, 0.3333, 0.4521], ["Si", 0.6667, 0.6667, 0.4521], ["Si", 0.8333, 0.0, 0.4521], ["Si", 0.6667, 0.1667, 0.4521], ["Si", 0.8333, 0.5, 0.4521], ["Si", 0.0, 0.8333, 0.4521], ["Si", 0.0, 0.3333, 0.4521], ["C", 1.0, 0.5, 0.4379], ["C", 0.1667, 0.8333, 0.4379], ["C", 0.0, 0.0, 0.4379], ["C", 0.1667, 0.3333, 0.4379], ["C", 0.3333, 0.6667, 0.4379], ["C", 0.3333, 0.1667, 0.4379], ["C", 0.5, 0.5, 0.4379], ["C", 0.6667, 0.8333, 0.4379], ["C", 0.5, 1.0, 0.4379], ["C", 0.6667, 0.3333, 0.4379], ["C", 0.8333, 0.6667, 0.4379], ["C", 0.8333, 0.1667, 0.4379], ["Si", 1.0, 0.5, 0.3948], ["Si", 0.1667, 0.8333, 0.3948], ["Si", 0.0, 0.0, 0.3948], ["Si", 0.1667, 0.3333, 0.3948], ["Si", 0.3333, 0.6667, 0.3948], ["Si", 0.3333, 0.1667, 0.3948], ["Si", 0.5, 0.5, 0.3948], ["Si", 0.6667, 0.8333, 0.3948], ["Si", 0.5, 1.0, 0.3948], ["Si", 0.6667, 0.3333, 0.3948], ["Si", 0.8333, 0.6667, 0.3948], ["Si", 0.8333, 0.1667, 0.3948], ["C", 0.1667, 0.6667, 0.3804], ["C", 0.3333, 0.0, 0.3804], ["C", 0.1667, 0.1667, 0.3804], ["C", 0.3333, 0.5, 0.3804], ["C", 0.5, 0.8333, 0.3804], ["C", 0.5, 0.3333, 0.3804], ["C", 0.6667, 0.6667, 0.3804], ["C", 0.8333, 0.0, 0.3804], ["C", 0.6667, 0.1667, 0.3804], ["C", 0.8333, 0.5, 0.3804], ["C", 0.0, 0.8333, 0.3804], ["C", 0.0, 0.3333, 0.3804], ["H", 0.1667, 0.6667, 0.356], ["H", 0.3333, 0.0, 0.356], ["H", 0.1667, 0.1667, 0.356], ["H", 0.3333, 0.5, 0.356], ["H", 0.5, 0.8333, 0.356], ["H", 0.5, 0.3333, 0.356], ["H", 0.6667, 0.6667, 0.356], ["H", 0.8333, 0.0, 0.356], ["H", 0.6667, 0.1667, 0.356], ["H", 0.8333, 0.5, 0.356], ["H", 0.0, 0.8333, 0.356], ["H", 0.0, 0.3333, 0.356], ["Si", 0.001, 0.5026, 0.9992], ["Si", 0.1658, 0.8395, 0.9986], ["Si", 0.9928, 0.001, 0.9977], ["Si", 0.1648, 0.3332, 0.001], ["Si", 0.3305, 0.6662, 0.0005], ["Si", 0.3323, 0.1718, 0.0017], ["Si", 0.4992, 0.5019, 0.9996], ["Si", 0.6635, 0.8398, 0.0003], ["Si", 0.4946, 0.9993, 0.9997], ["Si", 0.6666, 0.3339, 0.0003], ["Si", 0.8272, 0.6654, 0.9984], ["Si", 0.834, 0.1701, 0.0004], ["C", 0.1655, 0.6707, 0.0133], ["C", 0.3311, 0.0024, 0.0144], ["C", 0.1616, 0.1651, 0.0141], ["C", 0.3325, 0.5008, 0.0143], ["C", 0.4954, 0.8339, 0.0144], ["C", 0.5012, 0.3369, 0.0147], ["C", 0.6647, 0.6708, 0.0133], ["C", 0.8311, 0.0027, 0.0146], ["C", 0.6638, 0.1655, 0.0137], ["C", 0.8336, 0.502, 0.0138], ["C", 0.9961, 0.8342, 0.0123], ["C", 0.9994, 0.3366, 0.0146], ["Si", 0.1662, 0.6675, 0.0569], ["Si", 0.3328, 1.0, 0.0573], ["Si", 0.1651, 0.1658, 0.0572], ["Si", 0.3335, 0.5002, 0.0574], ["Si", 0.4992, 0.8334, 0.0574], ["Si", 0.5005, 0.3342, 0.0575], ["Si", 0.6666, 0.6675, 0.0569], ["Si", 0.8333, 0.0004, 0.0573], ["Si", 0.666, 0.1662, 0.0571], ["Si", 0.8337, 0.5006, 0.057], ["Si", 0.9992, 0.8335, 0.0563], ["Si", 0.9998, 0.334, 0.0574], ["C", 0.1667, 0.5, 0.0716], ["C", 0.3333, 0.8333, 0.0716], ["C", 0.1667, 1.0, 0.0716], ["C", 0.3333, 0.3333, 0.0716], ["C", 0.5, 0.6667, 0.0716], ["C", 0.5, 0.1667, 0.0716], ["C", 0.6667, 0.5, 0.0716], ["C", 0.8333, 0.8333, 0.0716], ["C", 0.6667, 1.0, 0.0716], ["C", 0.8333, 0.3333, 0.0716], ["C", 0.0, 0.6667, 0.0716], ["C", 0.0, 0.1667, 0.0716], ["Si", 0.1667, 0.5, 0.1147], ["Si", 0.3333, 0.8333, 0.1147], ["Si", 0.1667, 1.0, 0.1147], ["Si", 0.3333, 0.3333, 0.1147], ["Si", 0.5, 0.6667, 0.1147], ["Si", 0.5, 0.1667, 0.1147], ["Si", 0.6667, 0.5, 0.1147], ["Si", 0.8333, 0.8333, 0.1147], ["Si", 0.6667, 1.0, 0.1147], ["Si", 0.8333, 0.3333, 0.1147], ["Si", 0.0, 0.6667, 0.1147], ["Si", 0.0, 0.1667, 0.1147], ["C", 0.1667, 0.6667, 0.1291], ["C", 0.3333, 0.0, 0.1291], ["C", 0.1667, 0.1667, 0.1291], ["C", 0.3333, 0.5, 0.1291], ["C", 0.5, 0.8333, 0.1291], ["C", 0.5, 0.3333, 0.1291], ["C", 0.6667, 0.6667, 0.1291], ["C", 0.8333, 0.0, 0.1291], ["C", 0.6667, 0.1667, 0.1291], ["C", 0.8333, 0.5, 0.1291], ["C", 0.0, 0.8333, 0.1291], ["C", 0.0, 0.3333, 0.1291], ["Si", 0.1667, 0.6667, 0.1721], ["Si", 0.3333, 0.0, 0.1721], ["Si", 0.1667, 0.1667, 0.1721], ["Si", 0.3333, 0.5, 0.1721], ["Si", 0.5, 0.8333, 0.1721], ["Si", 0.5, 0.3333, 0.1721], ["Si", 0.6667, 0.6667, 0.1721], ["Si", 0.8333, 0.0, 0.1721], ["Si", 0.6667, 0.1667, 0.1721], ["Si", 0.8333, 0.5, 0.1721], ["Si", 0.0, 0.8333, 0.1721], ["Si", 0.0, 0.3333, 0.1721], ["C", 1.0, 0.5, 0.1863], ["C", 0.1667, 0.8333, 0.1863], ["C", 0.0, 0.0, 0.1863], ["C", 0.1667, 0.3333, 0.1863], ["C", 0.3333, 0.6667, 0.1863], ["C", 0.3333, 0.1667, 0.1863], ["C", 0.5, 0.5, 0.1863], ["C", 0.6667, 0.8333, 0.1863], ["C", 0.5, 1.0, 0.1863], ["C", 0.6667, 0.3333, 0.1863], ["C", 0.8333, 0.6667, 0.1863], ["C", 0.8333, 0.1667, 0.1863], ["Si", 1.0, 0.5, 0.2294], ["Si", 0.1667, 0.8333, 0.2294], ["Si", 0.0, 0.0, 0.2294], ["Si", 0.1667, 0.3333, 0.2294], ["Si", 0.3333, 0.6667, 0.2294], ["Si", 0.3333, 0.1667, 0.2294], ["Si", 0.5, 0.5, 0.2294], ["Si", 0.6667, 0.8333, 0.2294], ["Si", 0.5, 1.0, 0.2294], ["Si", 0.6667, 0.3333, 0.2294], ["Si", 0.8333, 0.6667, 0.2294], ["Si", 0.8333, 0.1667, 0.2294], ["C", 0.1667, 0.6667, 0.2438], ["C", 0.3333, 0.0, 0.2438], ["C", 0.1667, 0.1667, 0.2438], ["C", 0.3333, 0.5, 0.2438], ["C", 0.5, 0.8333, 0.2438], ["C", 0.5, 0.3333, 0.2438], ["C", 0.6667, 0.6667, 0.2438], ["C", 0.8333, 0.0, 0.2438], ["C", 0.6667, 0.1667, 0.2438], ["C", 0.8333, 0.5, 0.2438], ["C", 0.0, 0.8333, 0.2438], ["C", 0.0, 0.3333, 0.2438], ["H", 0.1667, 0.6667, 0.2681], ["H", 0.3333, 0.0, 0.2681], ["H", 0.1667, 0.1667, 0.2681], ["H", 0.3333, 0.5, 0.2681], ["H", 0.5, 0.8333, 0.2681], ["H", 0.5, 0.3333, 0.2681], ["H", 0.6667, 0.6667, 0.2681], ["H", 0.8333, 0.0, 0.2681], ["H", 0.6667, 0.1667, 0.2681], ["H", 0.8333, 0.5, 0.2681], ["H", 0.0, 0.8333, 0.2681], ["H", 0.0, 0.3333, 0.2681], ["O", 0.3842, 0.9707, 0.7515], ["Zr", 0.7163, 0.5437, 0.751], ["Zr", 0.6302, 0.4617, 0.9327], ["O", 0.1652, 0.6489, 0.8475], ["Zr", 0.1704, 0.1661, 0.6909], ["Mg", 0.83, 0.326, 0.936], ["O", 0.9662, 1.0, 0.9608], ["Zr", 0.4967, 0.0107, 0.802], ["O", 0.1685, 0.8517, 0.9604], ["O", 0.1458, 0.7661, 0.7828], ["O", 0.6645, 0.126, 0.7166], ["Zr", 0.5306, 0.1956, 0.6931], ["O", 0.4442, 0.9861, 0.8474], ["O", 0.0112, 0.4097, 0.905], ["O", 0.6253, 0.4448, 0.7927], ["O", 0.8412, 0.1725, 0.6589], ["O", 0.6859, 0.192, 0.7911], ["O", 0.6842, 0.9828, 0.8265], ["O", 0.7635, 0.7615, 0.7782], ["O", 0.6543, 0.3312, 0.6619], ["Zr", 0.2567, 0.0662, 0.7564], ["O", 0.5075, 0.4983, 0.9624], ["O", 0.5494, 0.2754, 0.8399], ["O", 0.0234, 0.5085, 0.6614], ["O", 0.536, 0.5417, 0.7322], ["O", 0.3559, 0.1841, 0.7182], ["O", 0.3433, 0.6511, 0.6642], ["O", 0.9536, 0.3554, 0.8162], ["O", 0.3074, 0.3263, 0.8465], ["Mg", 0.9919, 0.6746, 0.9398], ["O", 0.2066, 0.5498, 0.7736], ["O", 0.01, 0.0823, 0.8306], ["Mg", 0.7053, 0.8777, 0.8651], ["O", 0.7817, 0.7961, 0.8362], ["O", 0.8153, 0.6482, 0.9609], ["O", 0.8613, 0.681, 0.6624], ["O", 0.977, 0.3802, 0.7213], ["O", 0.8638, 0.716, 0.7269], ["Zr", 0.0754, 0.5771, 0.804], ["Zr", 0.28, 0.7526, 0.7502], ["Zr", 0.5901, 0.1607, 0.8799], ["O", 0.1779, 0.8414, 0.6604], ["O", 0.215, 0.3508, 0.7168], ["O", 0.6514, 0.8585, 0.907], ["O", 0.3675, 0.1064, 0.7977], ["O", 0.0878, 0.7194, 0.8994], ["O", 0.1652, 0.3372, 0.964], ["O", 0.5092, 0.6937, 0.8493], ["O", 0.842, 0.1781, 0.9629], ["O", 0.3401, 0.1766, 0.6621], ["Zr", 0.8869, 0.9173, 0.7414], ["O", 0.4029, 0.9293, 0.9047], ["O", 0.0274, 0.0052, 0.661], ["Zr", 0.3339, 0.4663, 0.7537], ["O", 0.0457, 0.973, 0.7756], ["O", 0.8713, 0.4789, 0.7737], ["Zr", 0.8253, 0.022, 0.9316], ["O", 0.5126, 0.2351, 0.9121], ["Zr", 0.3327, 0.0435, 0.9343], ["Zr", 0.1474, 0.491, 0.6934], ["O", 0.6736, 0.3615, 0.7283], ["Zr", 0.876, 0.1415, 0.8097], ["Zr", 0.7474, 0.0274, 0.6908], ["Zr", 0.7478, 0.381, 0.818], ["Zr", 0.4204, 0.3171, 0.8105], ["O", 0.4462, 0.5329, 0.7955], ["O", 0.9394, 0.0797, 0.7098], ["Zr", 0.1352, 0.146, 0.874], ["O", 0.864, 0.1077, 0.7662], ["O", 0.66, 0.8388, 0.6619], ["Zr", 0.0274, 0.7717, 0.692], ["O", 0.5622, 0.518, 0.8951], ["O", 0.7202, 0.1366, 0.9095], ["O", 0.6552, 0.8624, 0.963], ["O", 0.2893, 0.2695, 0.7718], ["O", 0.9399, 0.0526, 0.8926], ["O", 0.9058, 0.5875, 0.8319], ["O", 0.0106, 0.5053, 0.9611], ["Zr", 0.8095, 0.2854, 0.7463], ["O", 0.3505, 0.6294, 0.906], ["Zr", 0.9651, 0.8625, 0.8155], ["Zr", 0.5916, 0.7397, 0.8065], ["O", 0.514, 0.5216, 0.6631], ["Zr", 0.2395, 0.8504, 0.8687], ["Zr", 0.958, 0.524, 0.8769], ["O", 0.6753, 0.3354, 0.963], ["Zr", 0.5254, 0.6663, 0.6933], ["O", 0.3537, 0.6357, 0.7224], ["O", 0.3344, 0.1762, 0.9646], ["O", 0.1343, 0.6841, 0.7154], ["O", 0.0983, 0.964, 0.7184], ["O", 0.1605, 0.3291, 0.6616], ["O", 0.6809, 0.8424, 0.7194], ["Zr", 0.4021, 0.5134, 0.8752], ["O", 0.1255, 0.9158, 0.8443], ["O", 0.4742, 0.9842, 0.9618], ["O", 0.2204, 0.3374, 0.8998], ["O", 0.7826, 0.325, 0.8624], ["Zr", 0.4782, 0.8189, 0.9319], ["O", 0.2217, 0.0392, 0.8962], ["O", 0.4674, 0.8184, 0.7856], ["Zr", 0.1826, 0.4687, 0.9315], ["O", 0.3285, 0.6599, 0.9625], ["O", 0.5199, 0.028, 0.6642], ["O", 0.8234, 0.5026, 0.9126]]}, "structure_after_r2scan": {"lattice_angstrom": [[9.228, 5.328, 0.0], [-9.228, 5.328, 0.0], [0.0, 0.0, 43.905]], "sites_fractional": [["Si", 0.0025, 0.5024, 0.6252], ["Si", 0.1685, 0.8367, 0.6241], ["Si", 0.0004, 0.0009, 0.6238], ["Si", 0.1651, 0.332, 0.624], ["Si", 0.3346, 0.6638, 0.6263], ["Si", 0.3332, 0.1683, 0.6236], ["Si", 0.5021, 0.5008, 0.6246], ["Si", 0.6654, 0.8332, 0.6234], ["Si", 0.4997, 0.0025, 0.6249], ["Si", 0.6652, 0.3324, 0.6245], ["Si", 0.8371, 0.6686, 0.625], ["Si", 0.8337, 0.1681, 0.6228], ["C", 0.1698, 0.6684, 0.6111], ["C", 0.3344, 0.0021, 0.6099], ["C", 0.1667, 0.1674, 0.6097], ["C", 0.3338, 0.499, 0.6105], ["C", 0.498, 0.8332, 0.611], ["C", 0.5004, 0.3347, 0.61], ["C", 0.6689, 0.6676, 0.6105], ["C", 0.8328, 0.9995, 0.6097], ["C", 0.6664, 0.1672, 0.6097], ["C", 0.834, 0.4999, 0.6111], ["C", 0.0011, 0.8347, 0.6097], ["C", 0.001, 0.3358, 0.61], ["Si", 0.1676, 0.6669, 0.5675], ["Si", 0.3335, 0.0003, 0.5669], ["Si", 0.1668, 0.1668, 0.5668], ["Si", 0.3333, 0.4997, 0.5672], ["Si", 0.4989, 0.8331, 0.5673], ["Si", 0.4999, 0.3336, 0.567], ["Si", 0.6673, 0.6668, 0.5671], ["Si", 0.8331, 0.9994, 0.5667], ["Si", 0.6662, 0.1667, 0.5669], ["Si", 0.8335, 0.4998, 0.5674], ["Si", 0.0, 0.8335, 0.5669], ["Si", 0.0002, 0.3342, 0.5669], ["C", 0.1667, 0.5, 0.5526], ["C", 0.3333, 0.8333, 0.5526], ["C", 0.1667, 1.0, 0.5526], ["C", 0.3333, 0.3333, 0.5526], ["C", 0.5, 0.6667, 0.5526], ["C", 0.5, 0.1667, 0.5526], ["C", 0.6667, 0.5, 0.5526], ["C", 0.8333, 0.8333, 0.5526], ["C", 0.6667, 1.0, 0.5526], ["C", 0.8333, 0.3333, 0.5526], ["C", 0.0, 0.6667, 0.5526], ["C", 0.0, 0.1667, 0.5526], ["Si", 0.1667, 0.5, 0.5095], ["Si", 0.3333, 0.8333, 0.5095], ["Si", 0.1667, 1.0, 0.5095], ["Si", 0.3333, 0.3333, 0.5095], ["Si", 0.5, 0.6667, 0.5095], ["Si", 0.5, 0.1667, 0.5095], ["Si", 0.6667, 0.5, 0.5095], ["Si", 0.8333, 0.8333, 0.5095], ["Si", 0.6667, 1.0, 0.5095], ["Si", 0.8333, 0.3333, 0.5095], ["Si", 0.0, 0.6667, 0.5095], ["Si", 0.0, 0.1667, 0.5095], ["C", 0.1667, 0.6667, 0.4951], ["C", 0.3333, 0.0, 0.4951], ["C", 0.1667, 0.1667, 0.4951], ["C", 0.3333, 0.5, 0.4951], ["C", 0.5, 0.8333, 0.4951], ["C", 0.5, 0.3333, 0.4951], ["C", 0.6667, 0.6667, 0.4951], ["C", 0.8333, 0.0, 0.4951], ["C", 0.6667, 0.1667, 0.4951], ["C", 0.8333, 0.5, 0.4951], ["C", 0.0, 0.8333, 0.4951], ["C", 0.0, 0.3333, 0.4951], ["Si", 0.1667, 0.6667, 0.4521], ["Si", 0.3333, 0.0, 0.4521], ["Si", 0.1667, 0.1667, 0.4521], ["Si", 0.3333, 0.5, 0.4521], ["Si", 0.5, 0.8333, 0.4521], ["Si", 0.5, 0.3333, 0.4521], ["Si", 0.6667, 0.6667, 0.4521], ["Si", 0.8333, 0.0, 0.4521], ["Si", 0.6667, 0.1667, 0.4521], ["Si", 0.8333, 0.5, 0.4521], ["Si", 0.0, 0.8333, 0.4521], ["Si", 0.0, 0.3333, 0.4521], ["C", 1.0, 0.5, 0.4379], ["C", 0.1667, 0.8333, 0.4379], ["C", 0.0, 0.0, 0.4379], ["C", 0.1667, 0.3333, 0.4379], ["C", 0.3333, 0.6667, 0.4379], ["C", 0.3333, 0.1667, 0.4379], ["C", 0.5, 0.5, 0.4379], ["C", 0.6667, 0.8333, 0.4379], ["C", 0.5, 1.0, 0.4379], ["C", 0.6667, 0.3333, 0.4379], ["C", 0.8333, 0.6667, 0.4379], ["C", 0.8333, 0.1667, 0.4379], ["Si", 1.0, 0.5, 0.3948], ["Si", 0.1667, 0.8333, 0.3948], ["Si", 0.0, 0.0, 0.3948], ["Si", 0.1667, 0.3333, 0.3948], ["Si", 0.3333, 0.6667, 0.3948], ["Si", 0.3333, 0.1667, 0.3948], ["Si", 0.5, 0.5, 0.3948], ["Si", 0.6667, 0.8333, 0.3948], ["Si", 0.5, 1.0, 0.3948], ["Si", 0.6667, 0.3333, 0.3948], ["Si", 0.8333, 0.6667, 0.3948], ["Si", 0.8333, 0.1667, 0.3948], ["C", 0.1667, 0.6667, 0.3804], ["C", 0.3333, 0.0, 0.3804], ["C", 0.1667, 0.1667, 0.3804], ["C", 0.3333, 0.5, 0.3804], ["C", 0.5, 0.8333, 0.3804], ["C", 0.5, 0.3333, 0.3804], ["C", 0.6667, 0.6667, 0.3804], ["C", 0.8333, 0.0, 0.3804], ["C", 0.6667, 0.1667, 0.3804], ["C", 0.8333, 0.5, 0.3804], ["C", 0.0, 0.8333, 0.3804], ["C", 0.0, 0.3333, 0.3804], ["H", 0.1667, 0.6667, 0.356], ["H", 0.3333, 0.0, 0.356], ["H", 0.1667, 0.1667, 0.356], ["H", 0.3333, 0.5, 0.356], ["H", 0.5, 0.8333, 0.356], ["H", 0.5, 0.3333, 0.356], ["H", 0.6667, 0.6667, 0.356], ["H", 0.8333, 0.0, 0.356], ["H", 0.6667, 0.1667, 0.356], ["H", 0.8333, 0.5, 0.356], ["H", 0.0, 0.8333, 0.356], ["H", 0.0, 0.3333, 0.356], ["Si", 0.002, 0.4986, 0.9993], ["Si", 0.1672, 0.8363, 0.998], ["Si", 0.9948, 0.9975, 0.9984], ["Si", 0.1663, 0.3311, 0.0005], ["Si", 0.3309, 0.6631, 0.0005], ["Si", 0.3333, 0.1679, 0.0005], ["Si", 0.5004, 0.4993, 0.9998], ["Si", 0.6648, 0.8359, 0.0008], ["Si", 0.496, 0.996, 0.9995], ["Si", 0.6669, 0.3299, 0.0004], ["Si", 0.8291, 0.6631, 0.9988], ["Si", 0.835, 0.1659, 0.0005], ["C", 0.1662, 0.6677, 0.0133], ["C", 0.3325, 0.0, 0.0139], ["C", 0.1641, 0.1635, 0.0136], ["C", 0.3334, 0.4983, 0.0143], ["C", 0.4963, 0.8309, 0.0144], ["C", 0.5011, 0.3333, 0.0144], ["C", 0.6661, 0.6679, 0.0136], ["C", 0.8323, 0.9995, 0.0149], ["C", 0.6651, 0.1626, 0.0137], ["C", 0.834, 0.4986, 0.0137], ["C", 0.9978, 0.8314, 0.0125], ["C", 0.0005, 0.3332, 0.0145], ["Si", 0.1663, 0.6671, 0.0568], ["Si", 0.3329, 0.9996, 0.057], ["Si", 0.1657, 0.1656, 0.057], ["Si", 0.3335, 0.4997, 0.0573], ["Si", 0.499, 0.8329, 0.0574], ["Si", 0.5002, 0.3333, 0.0573], ["Si", 0.6668, 0.667, 0.057], ["Si", 0.8334, 0.9999, 0.0574], ["Si", 0.666, 0.1655, 0.0571], ["Si", 0.8338, 0.4999, 0.057], ["Si", 0.9995, 0.8329, 0.0564], ["Si", 1.0, 0.3334, 0.0573], ["C", 0.1667, 0.5, 0.0716], ["C", 0.3333, 0.8333, 0.0716], ["C", 0.1667, 1.0, 0.0716], ["C", 0.3333, 0.3333, 0.0716], ["C", 0.5, 0.6667, 0.0716], ["C", 0.5, 0.1667, 0.0716], ["C", 0.6667, 0.5, 0.0716], ["C", 0.8333, 0.8333, 0.0716], ["C", 0.6667, 1.0, 0.0716], ["C", 0.8333, 0.3333, 0.0716], ["C", 0.0, 0.6667, 0.0716], ["C", 0.0, 0.1667, 0.0716], ["Si", 0.1667, 0.5, 0.1147], ["Si", 0.3333, 0.8333, 0.1147], ["Si", 0.1667, 1.0, 0.1147], ["Si", 0.3333, 0.3333, 0.1147], ["Si", 0.5, 0.6667, 0.1147], ["Si", 0.5, 0.1667, 0.1147], ["Si", 0.6667, 0.5, 0.1147], ["Si", 0.8333, 0.8333, 0.1147], ["Si", 0.6667, 1.0, 0.1147], ["Si", 0.8333, 0.3333, 0.1147], ["Si", 0.0, 0.6667, 0.1147], ["Si", 0.0, 0.1667, 0.1147], ["C", 0.1667, 0.6667, 0.1291], ["C", 0.3333, 0.0, 0.1291], ["C", 0.1667, 0.1667, 0.1291], ["C", 0.3333, 0.5, 0.1291], ["C", 0.5, 0.8333, 0.1291], ["C", 0.5, 0.3333, 0.1291], ["C", 0.6667, 0.6667, 0.1291], ["C", 0.8333, 0.0, 0.1291], ["C", 0.6667, 0.1667, 0.1291], ["C", 0.8333, 0.5, 0.1291], ["C", 0.0, 0.8333, 0.1291], ["C", 0.0, 0.3333, 0.1291], ["Si", 0.1667, 0.6667, 0.1721], ["Si", 0.3333, 0.0, 0.1721], ["Si", 0.1667, 0.1667, 0.1721], ["Si", 0.3333, 0.5, 0.1721], ["Si", 0.5, 0.8333, 0.1721], ["Si", 0.5, 0.3333, 0.1721], ["Si", 0.6667, 0.6667, 0.1721], ["Si", 0.8333, 0.0, 0.1721], ["Si", 0.6667, 0.1667, 0.1721], ["Si", 0.8333, 0.5, 0.1721], ["Si", 0.0, 0.8333, 0.1721], ["Si", 0.0, 0.3333, 0.1721], ["C", 1.0, 0.5, 0.1863], ["C", 0.1667, 0.8333, 0.1863], ["C", 0.0, 0.0, 0.1863], ["C", 0.1667, 0.3333, 0.1863], ["C", 0.3333, 0.6667, 0.1863], ["C", 0.3333, 0.1667, 0.1863], ["C", 0.5, 0.5, 0.1863], ["C", 0.6667, 0.8333, 0.1863], ["C", 0.5, 1.0, 0.1863], ["C", 0.6667, 0.3333, 0.1863], ["C", 0.8333, 0.6667, 0.1863], ["C", 0.8333, 0.1667, 0.1863], ["Si", 1.0, 0.5, 0.2294], ["Si", 0.1667, 0.8333, 0.2294], ["Si", 0.0, 0.0, 0.2294], ["Si", 0.1667, 0.3333, 0.2294], ["Si", 0.3333, 0.6667, 0.2294], ["Si", 0.3333, 0.1667, 0.2294], ["Si", 0.5, 0.5, 0.2294], ["Si", 0.6667, 0.8333, 0.2294], ["Si", 0.5, 1.0, 0.2294], ["Si", 0.6667, 0.3333, 0.2294], ["Si", 0.8333, 0.6667, 0.2294], ["Si", 0.8333, 0.1667, 0.2294], ["C", 0.1667, 0.6667, 0.2438], ["C", 0.3333, 0.0, 0.2438], ["C", 0.1667, 0.1667, 0.2438], ["C", 0.3333, 0.5, 0.2438], ["C", 0.5, 0.8333, 0.2438], ["C", 0.5, 0.3333, 0.2438], ["C", 0.6667, 0.6667, 0.2438], ["C", 0.8333, 0.0, 0.2438], ["C", 0.6667, 0.1667, 0.2438], ["C", 0.8333, 0.5, 0.2438], ["C", 0.0, 0.8333, 0.2438], ["C", 0.0, 0.3333, 0.2438], ["H", 0.1667, 0.6667, 0.2681], ["H", 0.3333, 0.0, 0.2681], ["H", 0.1667, 0.1667, 0.2681], ["H", 0.3333, 0.5, 0.2681], ["H", 0.5, 0.8333, 0.2681], ["H", 0.5, 0.3333, 0.2681], ["H", 0.6667, 0.6667, 0.2681], ["H", 0.8333, 0.0, 0.2681], ["H", 0.6667, 0.1667, 0.2681], ["H", 0.8333, 0.5, 0.2681], ["H", 0.0, 0.8333, 0.2681], ["H", 0.0, 0.3333, 0.2681], ["O", 0.3658, 0.941, 0.7544], ["Zr", 0.7013, 0.5129, 0.7509], ["Zr", 0.6435, 0.4666, 0.9346], ["O", 0.1437, 0.6043, 0.8477], ["Zr", 0.1622, 0.1467, 0.6913], ["Mg", 0.8226, 0.3075, 0.9358], ["O", 0.9712, 0.9932, 0.9615], ["Zr", 0.4746, 0.9958, 0.8021], ["O", 0.1709, 0.8447, 0.9602], ["O", 0.1258, 0.7202, 0.7839], ["O", 0.6552, 0.0956, 0.714], ["Zr", 0.5184, 0.1738, 0.6908], ["O", 0.4171, 0.9299, 0.8457], ["O", 0.0005, 0.3839, 0.9054], ["O", 0.6062, 0.3949, 0.792], ["O", 0.833, 0.1628, 0.6597], ["O", 0.6689, 0.154, 0.7849], ["O", 0.7039, 0.025, 0.8426], ["O", 0.7516, 0.6958, 0.7792], ["O", 0.6471, 0.3196, 0.6617], ["Zr", 0.2382, 0.036, 0.756], ["O", 0.5115, 0.4974, 0.9626], ["O", 0.5387, 0.2001, 0.8331], ["O", 0.0189, 0.5134, 0.6629], ["O", 0.526, 0.5153, 0.7304], ["O", 0.3406, 0.1508, 0.7176], ["O", 0.3402, 0.6452, 0.6643], ["O", 0.9322, 0.3103, 0.8112], ["O", 0.3467, 0.3217, 0.8503], ["Mg", 0.9999, 0.669, 0.9404], ["O", 0.2053, 0.5209, 0.7744], ["O", 0.0605, 0.1333, 0.8358], ["Mg", 0.7211, 0.8663, 0.8667], ["O", 0.8124, 0.8437, 0.8292], ["O", 0.8189, 0.6441, 0.9611], ["O", 0.8543, 0.6752, 0.6622], ["O", 0.9649, 0.3541, 0.7199], ["O", 0.8536, 0.6795, 0.7268], ["Zr", 0.0676, 0.5327, 0.8051], ["Zr", 0.2725, 0.7232, 0.7523], ["Zr", 0.5985, 0.1172, 0.8769], ["O", 0.165, 0.8413, 0.6613], ["O", 0.2051, 0.3266, 0.717], ["O", 0.6549, 0.8364, 0.908], ["O", 0.3269, 0.0651, 0.7991], ["O", 0.1014, 0.6889, 0.9017], ["O", 0.1687, 0.3371, 0.9634], ["O", 0.5386, 0.6819, 0.8478], ["O", 0.8435, 0.1694, 0.9631], ["O", 0.3312, 0.1707, 0.6615], ["Zr", 0.8727, 0.881, 0.7436], ["O", 0.4117, 0.9156, 0.9039], ["O", 0.0049, 0.0114, 0.6612], ["Zr", 0.3312, 0.4404, 0.7533], ["O", 0.0342, 0.923, 0.777], ["O", 0.8529, 0.4469, 0.7711], ["Zr", 0.8288, 0.008, 0.9326], ["O", 0.5239, 0.2103, 0.9085], ["Zr", 0.3553, 0.0462, 0.9323], ["Zr", 0.1381, 0.4719, 0.6939], ["O", 0.6558, 0.33, 0.726], ["Zr", 0.8776, 0.0913, 0.8155], ["Zr", 0.7621, 0.0128, 0.6911], ["Zr", 0.7393, 0.3361, 0.815], ["Zr", 0.4084, 0.2814, 0.8108], ["O", 0.4504, 0.5146, 0.7941], ["O", 0.9346, 0.0649, 0.717], ["Zr", 0.1427, 0.1445, 0.8772], ["O", 0.8094, 0.9825, 0.7765], ["O", 0.6561, 0.8304, 0.6615], ["Zr", 0.0152, 0.7345, 0.6923], ["O", 0.5739, 0.5124, 0.8965], ["O", 0.7266, 0.1155, 0.9098], ["O", 0.658, 0.854, 0.9635], ["O", 0.2794, 0.2427, 0.7718], ["O", 0.9441, 0.0282, 0.8943], ["O", 0.8907, 0.5586, 0.8273], ["O", 0.0116, 0.4984, 0.9612], ["Zr", 0.7869, 0.262, 0.7436], ["O", 0.3557, 0.6211, 0.906], ["Zr", 0.9475, 0.7772, 0.8118], ["Zr", 0.5942, 0.723, 0.804], ["O", 0.5109, 0.5129, 0.6621], ["Zr", 0.2296, 0.8317, 0.87], ["Zr", 0.9522, 0.4995, 0.8777], ["O", 0.6732, 0.3267, 0.9628], ["Zr", 0.5178, 0.6517, 0.6924], ["O", 0.3458, 0.6114, 0.7228], ["O", 0.3393, 0.1695, 0.9632], ["O", 0.1331, 0.6613, 0.7167], ["O", 0.0809, 0.9342, 0.7178], ["O", 0.1568, 0.3248, 0.6619], ["O", 0.6796, 0.8169, 0.7185], ["Zr", 0.4155, 0.5075, 0.8763], ["O", 0.0908, 0.8562, 0.844], ["O", 0.4796, 0.9795, 0.9615], ["O", 0.2257, 0.3378, 0.8999], ["O", 0.7744, 0.3151, 0.8619], ["Zr", 0.4834, 0.8084, 0.932], ["O", 0.2275, 0.0166, 0.8937], ["O", 0.4671, 0.8031, 0.7876], ["Zr", 0.18, 0.4679, 0.9317], ["O", 0.329, 0.6556, 0.9625], ["O", 0.4998, 0.0143, 0.6624], ["O", 0.8289, 0.4988, 0.9131]]}, "definitions": "The barrier for holes is the channel's valence edge less the insulator's, and that for electrons is the insulator's conduction edge less the channel's. By our own rule, the glass's valence edge passes over one filled level for every 20 anions, which in oxides usually puts it 0.2 to 0.7 eV under the highest, and with nitrogen can put it further. Its conduction edge passes over up to as many empty levels that are spread over fewer than ten atoms.", "run_times": ["r²SCAN and HSE06 on the channel's crystal (8 atoms): 8 s on 16 vCPUs (Intel Xeon).", "melt, quench and vibrations of the glass with PET-MAD, 6 runs (104 atoms): 2,527 to 2,628 s each on 4 vCPUs (AMD EPYC).", "r²SCAN relaxation of the glass in the DFT code, 6 runs (104 atoms): 164 to 568 s each on 16 vCPUs (AMD EPYC).", "levels of the glass in the DFT code, once with HSE06 and twice with dielectric-dependent PBE0, 6 runs (104 atoms): 197 to 679 s each on 16 vCPUs (AMD EPYC, Intel Xeon).", "melt and quench of the insulator on the channel with PET-MAD, 10 runs (273 atoms): 1,093 to 2,692 s each on 16 vCPUs (AMD EPYC).", "r²SCAN relaxation of the stack in the DFT code, 10 runs (369 atoms): 146 to 376 s each on 16 vCPUs (AMD EPYC, Intel Xeon)."]}